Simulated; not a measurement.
{"formula": "CdGa4Sb4S", "space_group": "R3m", "property": "surface energy and band edges", "of": {"face": "(1 1 -2 0)", "termination": "CdGa4Sb4S, with CdGa4Sb4S at 2.14 Å beneath it as cut"}, "method": {"name": "r²SCAN+rVV10 on a slab, with HSE06 for the band edges that are marked so", "program": "dft", "known_error": "In our tests on ten faces, ionisation energies were on average 0.4 eV off in HSE06 and 0.8 in r²SCAN, and up to 1.1 and 1.7 too low (MgO), and seven faces' affinities 0.3 and 0.4 eV off on average, and up to 0.9 and 1.2; the surface energy is untested."}, "notes": ["The cut breaks 6.2 Ga–Sb (2.63 Å) and 1.5 Cd–S (2.63 Å) bonds per nm², for the two new faces together.", "The slab is bare and stoichiometric. A learned potential (PET-OMat) chose its cut and starting positions, from which r²SCAN+rVV10 relaxed it, with its middle held. A reconstruction may have been missed.", "The remaining notes are on the crystal's structure and ground state.", "The ground state's two gaps alone don't show whether spin–orbit coupling has inverted the bands.", "With spin–orbit coupling a gap in r²SCAN+rVV10 is usually too narrow, unless the bands are inverted, so it needn't be nearer the real one than the gap without."], "caution": "Some of these results are doubtful; see the notes after them.", "values": {"surface_energy_J_per_m2": 0.64, "ionisation_energy_eV": 4.68, "electron_affinity_eV": 4.27, "ionisation_energy_hse06_eV": 4.8, "electron_affinity_hse06_eV": 4.04, "gap_at_face_eV": 0.41, "tensile_surface_stress_averaged_over_directions_N_per_m": 0.4, "outer_atoms_move_out_from_slab_middle_A": {"Ga": -0.47, "Sb": 0.32, "S": -0.17, "Cd": -0.67}}, "structure": {"cell": {"a": 4.289, "c": 52.38}, "sites": [["Cd", "3a", 0, 0, 0], ["Ga", "3a", 0, 0, 0.1961], ["Ga", "3a", 0, 0, 0.3946], ["Ga", "3a", 0, 0, 0.5969], ["Ga", "3a", 0, 0, 0.7952], ["Sb", "3a", 0, 0, 0.1455], ["Sb", "3a", 0, 0, 0.5463], ["Sb", "3a", 0, 0, 0.7446], ["Sb", "3a", 0, 0, 0.9471], ["S", "3a", 0, 0, 0.3504]], "relaxed_in": "r²SCAN+rVV10", "starting_structure": "a calculated one, made by putting other elements into a structure from the Materials Project or the Crystallography Open Database and relaxing it with the learned potential PET-OMat", "slab": {"atoms": 80, "thickness_A": 17.2, "surface_cell": {"a": 7.43, "b": 17.63, "gamma": 81.9}}}, "ground_state": {"method": "r²SCAN+rVV10", "program": "dft", "energy_above_hull_meV_per_atom": 8, "magnetic_order": "none"}, "notes_on_the_results": {"notes": ["The values leave out spin–orbit coupling, which takes the crystal's gap from 0.41 to 0.19 eV, and can move both band edges. If it inverts the bands, the real face may have states that cross the gap.", "The remaining notes are on the crystal's structure and ground state.", "In r²SCAN+rVV10, a gap as narrow as this crystal's is often half the real one, or less."]}, "run_times": {"this_property": ["The learned potential PET-OMat, first guess at the structure, which DFT may not use (10 atoms): 7 s on 4 vCPUs (Intel Xeon).", "The learned potential PET-OMat, screening and relaxations of candidate slabs, 5 runs (at most 128 atoms): from 20 s (1 face) to 6.9 min (14 faces) on 16 vCPUs (AMD EPYC), summing to 12 min.", "r²SCAN+rVV10 relaxation in a fixed cell, 6 runs (cell with vacuum): from 77 s (50 atoms, 6 k-points, 4 steps) to 8.1 min (100 atoms, 9 k-points, 4 steps) on 16 vCPUs (AMD EPYC), summing to 21 min.", "r²SCAN+rVV10 relaxation in a fixed cell (160 atoms, 9 k-points, cell with vacuum, 6 steps): 12 min on 32 vCPUs (AMD EPYC).", "r²SCAN+rVV10 single point, 32 runs: from 10 s (10 atoms, 112 k-points) to 20 min (100 atoms, 28 k-points, cell with vacuum) on 16 vCPUs, summing to 1.9 h.", "r²SCAN+rVV10 single point, 3 runs (10 atoms): from 57 s (98 k-points) to 1.9 min (140 k-points) on 4 vCPUs (Intel Xeon), summing to 4.0 min.", "r²SCAN+rVV10 single point, 2 runs (160 atoms, 13 k-points, cell with vacuum): 8.6 to 11 min each on 32 vCPUs (AMD EPYC).", "r²SCAN+rVV10 single point with band energies, 2 runs (80 atoms, cell with vacuum): 4.1 min (7 k-points, bands at 15 k-points) and 4.8 min (8 k-points, bands at 17 k-points) on 16 vCPUs (AMD EPYC).", "r²SCAN+rVV10 single point with band energies, 2 runs (10 atoms, bands at 1 k-point): 23 s (64 k-points) and 28 s (100 k-points) on 4 vCPUs (Intel Xeon).", "r²SCAN+rVV10 single point with band energies (160 atoms, 13 k-points, bands at 15 k-points, cell with vacuum): 19 min on 32 vCPUs (AMD EPYC).", "HSE06 single point with band energies (10 atoms, 64 k-points, bands at 2 k-points): 46 s on 16 vCPUs (AMD EPYC).", "HSE06 single point (50 atoms, 3 k-points, cell with vacuum): 26 min on 16 vCPUs (AMD EPYC).", "HSE06 single point (50 atoms, 4 k-points, cell with vacuum): 35 min on 32 vCPUs (AMD EPYC).", "Together these used 94 vCPU-hours.", "These runs were for 10 cuts of its faces together."]}}